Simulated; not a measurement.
{"formula": "LaNiO2(O2)", "space_group": "P-1", "property": "magnetic ordering temperature, exchange couplings and magnons", "method": {"name": "r²SCAN+U (U = 2.4 eV on Ni) fit to collinear orders' energies, with a classical Monte Carlo", "program": "The DFT code and UppASD 6.0.2", "known_error": "On oxides and fluorides with a U it was mostly too low, and came within a quarter of the measured ordering temperature for 7 of 9 in our first test but only 1 of 11 in a second, where it gave 0.1 to 2 times the measured one, and it was far too high for a ferromagnetic iodide."}, "notes": ["The couplings are from the energies of collinear orders, with the relaxed crystal held. 38 runs were made, in cells of up to 24 atoms. The k-meshes have 30 to 72 points.", "The magnons are from linear spin-wave theory without anisotropy.", "The Curie–Weiss temperature is much rougher than an ordering temperature, and can have the wrong sign where couplings compete.", "A coupling's neighbours are the number of such pairs that an atom of its first site has, on average.", "With the same couplings, quantum spins S would have mean-field and Curie–Weiss temperatures (S + 1)/S times as large as these classical ones.", "With a U the couplings and magnons may still be too strong. Classical spins order too low, which can hide that in the temperature.", "The remaining notes are on the crystal's structure and ground state.", "In our tests on oxides, the gap in r²SCAN with a U missed measured ones by 0.5 eV on average, and was about as often too wide as too narrow.", "r²SCAN+U can choose the wrong magnetic order, or give one to a crystal that really has none."], "structure": {"cell": {"a": 3.977, "b": 4.021, "c": 5.732, "alpha": 72.42, "beta": 74.47, "gamma": 63.64}, "sites": [["La", "1a", 0, 0, 0], ["Ni", "1h", 0.5, 0.5, 0.5], ["O", "2i", 0.0032, 0.1676, 0.5211], ["O", "2i", 0.382, 0.3886, 0.8322]], "relaxed_in": "r²SCAN+U (U = 2.4 eV on Ni)", "starting_structure": "a calculated one from the Alexandria database"}, "values": {"neel_temperature_K": 16, "mean_field_temperature_K": 21, "curie_weiss_temperature_K": -17, "model_keeps_the_order": true, "magnon_bandwidth_meV": 14, "fastest_magnon_speed_km_per_s": 5.7, "slowest_magnon_speed_km_per_s": 3.6, "mean_spins_with_what_they_induce_μB": {"Ni": 1.0}, "chief_couplings": [{"pair": "Ni–Ni", "distance_Å": 3.98, "neighbours": 2, "spins": "opposed", "J_meV": -1.18}, {"pair": "Ni–Ni", "distance_Å": 4.02, "neighbours": 2, "spins": "opposed", "J_meV": -0.24}, {"pair": "Ni–Ni", "distance_Å": 4.22, "neighbours": 2, "spins": "parallel", "J_meV": 0.55}, {"pair": "Ni–Ni", "distance_Å": 5.73, "neighbours": 2, "spins": "opposed", "J_meV": -0.41}, {"pair": "Ni–Ni", "distance_Å": 5.92, "neighbours": 2, "spins": "parallel", "J_meV": -0.04}, {"pair": "Ni–Ni", "distance_Å": 6.04, "neighbours": 2, "spins": "parallel", "J_meV": -0.18}, {"pair": "Ni–Ni", "distance_Å": 6.8, "neighbours": 2, "spins": "parallel", "J_meV": -0.03}, {"pair": "Ni–Ni", "distance_Å": 7.24, "neighbours": 2, "spins": "opposed", "J_meV": -0.09}, {"pair": "Ni–Ni", "distance_Å": 7.27, "neighbours": 2, "spins": "opposed", "J_meV": -0.54}]}, "ground_state": {"method": "r²SCAN+U", "program": "dft", "energy_above_hull_meV_per_atom": 169, "magnetic_order": "antiferromagnetic"}, "notes_on_the_results": {"notes": ["They are fitted to E = −Σ J e·e over pairs of unit vectors, so a positive J favours parallel spins. There are 16 couplings, out to 8.0 Å, which take in those of longer bonds. Of the couplings, 7 are too small to tell from none, and taken as none. The fit misses the energies by 0.03 meV per spin, where those energies span 5.0 meV per spin.", "All of one atom's couplings add up to: Ni +5.53 meV. In such a sum each counts as positive where it favours this order. In the model, parallel spins lie 4.9 meV per spin above this order, with the structure held.", "In the model this order is stable against every small turn, so no spiral, canting or other order lies lower."]}, "run_times": {"this_property": ["r²SCAN+U single point, 14 runs (12 atoms, spin-polarised): from 13 s (60 k-points) to 26 s (72 k-points) on 4 vCPUs (AMD EPYC), summing to 4.3 min.", "r²SCAN+U single point, 24 runs (24 atoms, spin-polarised): from 9 s (32 k-points) to 41 s (40 k-points) on 16 vCPUs, summing to 6.1 min.", "UppASD, classical Heisenberg Monte Carlo temperature scan with the model's ground state and spin waves (2 spins and 18 couplings per cell, supercells of some thousands of spins): 24 s on 16 vCPUs (AMD EPYC).", "Together these used 2.0 vCPU-hours."]}}